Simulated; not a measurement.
{"formula": "Hf2TiSi2", "space_group": "P4/mbm", "property": "Bader charges", "method": {"name": "r²SCAN, with Bader's analysis of the density", "program": "our DFT code", "known_error": "In our tests on over 100 crystals, our DFT code's and VASP's mean charges of an element differed by 0.01 e in the median, and by about 0.3 e at most, in perchlorates, where our DFT code's match a calculation with all the electrons."}, "notes": ["A Bader charge is not an oxidation state: in a salt it's usually smaller, and in an alloy it also counts how the atoms share the space.", "Our own script averages the atoms' charges, and gives any maximum of the density on a bond between two like atoms of a non-metal or metalloid to those atoms.", "Electrons between the atoms, as in an electride, count as an atom's unless the density has a maximum there.", "The values leave out spin–orbit coupling."], "caution": "The crystal's structure or ground state is in some doubt; see the notes after the results.", "values": {"mean_charges_e": {"Hf": 1.24, "Ti": 1.02, "Si": -1.75}, "mean_basin_volumes_Å3": {"Hf": 15.5, "Ti": 12.7, "Si": 21.1}}, "structure": {"cell": {"a": 6.801, "c": 3.711}, "sites": [["Hf", "4g", 0.1738, 0.6738, 0], ["Ti", "2b", 0, 0, 0.5], ["Si", "4h", 0.3738, 0.8738, 0.5]], "relaxed_in": "r²SCAN", "starting_structure": "a calculated one from the Alexandria database"}, "ground_state": {"method": "r²SCAN", "program": "our DFT code", "energy_above_hull_meV_per_atom": 29, "magnetic_order": "antiferromagnetic"}, "notes_on_the_results": {"notes": ["The remaining notes are on the crystal's structure and ground state.", "Only some starts reach its moments, and DFT often gives such a metal moments that the real one lacks, so this one's may not be real."]}, "run_times": {"this_property": ["Our DFT code, r²SCAN single point with Bader charges (20 atoms, 250 k-points, spin-polarised): 49 s on 16 vCPUs (AMD EPYC)."]}}